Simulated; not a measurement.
{"formula": "MoO2ICl", "space_group": "Cc", "property": "relaxed structure and formation energy", "method": {"name": "r²SCAN+rVV10", "program": "dft", "known_error": "On layered crystals in our tests, it missed measured formation enthalpies by 0.08 eV per atom and volumes by 1.9% on average. Its competing phases and elements may have used any of our builds. Put on one zero, their energies agreed within 0.13 meV per atom in nine of ten, but about one magnetic run in fifty ended in another state."}, "notes": ["A learned potential took the relaxation's first steps, and DFT finished it. No distortion of lower symmetry was looked for, except any that an order of spins or orbitals brings, so the crystal may be unstable against one.", "The values with spin–orbit coupling rest on a further run, with no atom moved. All the others leave it out.", "The hull is built from a list of measured and predicted phases of these elements, in the same method. Most of those were relaxed by a learned potential and then loosely by DFT, which in a few left the potential's cell as it was.", "In our tests the cohesive energies of 22 transition metals missed by 0.4 eV per atom on average, and a compound carries its elements' errors in proportion.", "A label such as O1 counts that element's sites, in the structure's order.", "The formation energy is relative to bcc Mo, O₂ molecules, solid I₂ and Cl₂ molecules.", "Our list of phases has no other structure of this formula, so none was compared.", "With spin–orbit coupling a gap in r²SCAN+rVV10 is usually too narrow, so it needn't be nearer the real one than the gap without."], "caution": "Some of these results are doubtful; see the notes after them.", "values": {"formation_energy_eV_per_atom": -1.455, "energy_above_hull_meV_per_atom": 22, "cohesive_energy_eV_per_atom": 4.35, "band_gap_eV": 0.85, "gap_is_direct": false, "least_direct_gap_eV": 0.9, "density_g_per_cm3": 4.25, "volume_Å3_per_atom": 22.67, "magnetic_order": "none", "formation_energy_with_spin_orbit_eV_per_atom": -1.455, "band_gap_with_spin_orbit_eV": 0.72, "least_direct_gap_with_spin_orbit_eV": 0.74, "dimensions_of_bonding": 2, "is_polar": true, "nearest_neighbours_Å": {"Mo–O": 1.7, "Mo–Cl": 2.33, "Mo–I": 2.7}, "neighbours": {"Mo": "4 O (1 at 1.70, 2 at 1.87 and 1 at 2.33 Å), 1 Cl at 2.33 Å and 1 I at 2.70 Å [MoO₄ClI octahedron, uneven bonds, angles 78 to 102°]", "O1": "2 Mo at 1.87 Å (179° apart)", "O2": "2 Mo at 1.70 and 2.33 Å (179° apart)", "I": "1 Mo at 2.70 Å", "Cl": "1 Mo at 2.33 Å"}, "shortest_distances_of_other_pairs_Å": {"Mo–Mo": 3.74}, "lowest_mixture_of_other_formulas": [{"formula": "MoO2Cl2", "space_group": "Cc", "share_of_atoms": 0.5, "formation_energy_eV_per_atom": -1.659, "structure_is_by_analogy": true}, {"formula": "MoO2", "space_group": "P2_1/c", "share_of_atoms": 0.3, "formation_energy_eV_per_atom": -2.156, "structure_is_from": "the Materials Project"}, {"formula": "I2", "share_of_atoms": 0.2}], "energy_above_that_mixture_meV_per_atom": 22}, "structure": {"cell": {"a": 15.776, "b": 4.03, "c": 7.332, "beta": 103.43}, "sites": [["Mo", "4a", 0, 0.0928, 0], ["O", "4a", 0.0011, -0.0002, 0.7504], ["O", "4a", 0.0016, 0.4854, 0.5007], ["I", "4a", 0.1745, -0.0061, 0.5869], ["Cl", "4a", 0.3504, 0.4987, 0.9249]], "relaxed_in": "r²SCAN+rVV10", "before_relaxation": {"source": "a calculated one from the Open Quantum Materials Database", "space_group": "Cc", "cell": {"a": 15.43, "b": 3.963, "c": 7.589, "beta": 103.94}, "sites": [["Mo", "4a", 0, 0.0707, 0], ["O", "4a", 0.0009, 0.007, 0.7652], ["O", "4a", 0.0007, 0.49, 0.5133], ["I", "4a", 0.1771, 0.0098, 0.6151], ["Cl", "4a", 0.3459, 0.4843, 0.9512]]}}, "notes_on_the_results": {"notes": ["Through its 4 O, 1 I and 1 Cl, Mo shares corners with 4 Mo (Mo–O–Mo 179°).", "The strongest bonds, judged by their lengths, form layers, and the shortest contact between those is I–Cl at 3.82 Å.", "No moments survive from a start with parallel spins.", "The band gap is indirect, from Γ to a point near k = (0.12, 0.01, −0.21). At their nearest, the two edges' k-points lie 0.18 Å⁻¹ apart. The least direct gap lies at a point near k = (0.11, 0, −0.17). Here k is in the reciprocal axes of the conventional cell.", "At its size, the gap in r²SCAN+rVV10 is typically 20 to 40% too narrow, by our tests, and can be under half the real one."]}, "run_times": {"relaxation_and_ground_state": ["The learned potential PET-MAD, first guess at the structure, which DFT may not use (10 atoms): 12 s on 4 vCPUs (Intel Xeon).", "r²SCAN+rVV10 single point, 2 runs (10 atoms): 20 s (72 k-points) and 23 s (36 k-points, spin-polarised) on 4 vCPUs (Intel Xeon).", "r²SCAN+rVV10 single point (10 atoms, 192 k-points): 11 s on 16 vCPUs (Intel Xeon).", "r²SCAN+rVV10 relaxation, 2 runs (10 atoms): 15 s (96 k-points, 7 steps) and 15 s (200 k-points, 2 steps) on 16 vCPUs (Intel Xeon).", "r²SCAN+rVV10 single point with band energies, 3 runs (10 atoms, 120 k-points): from 9 s (bands at 41 k-points) to 34 s (bands at 197 k-points) on 16 vCPUs (Intel Xeon), summing to 56 s.", "r²SCAN+rVV10+SOC single point with band energies, 2 runs (10 atoms, 72 k-points): 16 s (bands at 14 k-points) and 28 s (with a search for the band edges over many further k-points) on 16 vCPUs (Intel Xeon).", "Together these used 41 vCPU-minutes."]}}